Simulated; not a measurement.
{"property": "capture of carriers at a defect's level", "host": "monoclinic HfO₂", "formula": "HfO2", "space_group": "P2_1/c", "defect": "C on a site of O next to Nb on a site of Hf", "symbol": "C_O–Nb_Hf", "level": "(+2/+1)", "lies_on": "site 2 of O's 2 kinds (3 Hf at a mean 2.08 Å in the crystal)", "method": "Every value is calculated by DFT, and not measured, in our plane-wave PAW DFT code. Each is under its method's name: the screened hybrid HSE06; DD-r²SCAN, which is r²SCAN with a share of 1/ε∞ = 0.22 of unscreened exact exchange; the middle-range hybrid HISS; or plain r²SCAN, whose gap is too narrow. The cell has 144 sites, on r²SCAN's lattice, with one mean-value k-point and smooth cutoffs centred on 510 eV (HSE06 and HISS) and 540 eV (DD-r²SCAN and r²SCAN). Each charge's start came from a search of many sites, shapes and spins in r²SCAN and HSE06, on an earlier build. HSE06 relaxed those starts. To find two states that a downhill path joins, one charge's structure is then given the other charge and relaxed. Each method relaxed both states at those spins, and followed each along the line through the minima, with closed shells kept unpolarised. Lower electronic states were searched for at both minima's structures, and not at the other points. The points take a looser SCF tolerance than the default, which moved a test's energy by under 0.2 meV. Where the carrier leaves its orbital on the defect, the difference of the two curves is extended as a straight line. Levels have Kumagai and Oba's correction (Phys. Rev. B 89, 195205), and count from that method's own band edges. The ions beyond the cell are added, as a second vibration that a point charge displaces, to the relaxation energies, Huang–Rhys factors, light, barriers and cross-sections. Cross-sections follow Alkauskas, Yan and Van de Walle (Phys. Rev. B 90, 075202), on each method's anharmonic curves. All take HSE06's electron–phonon coupling with the bands within 26 meV of the edge, uncorrected for the cell's charge, and a point charge's Sommerfeld factor at HSE06's harmonic mean mass. That analysis is by our own code. There is no spin–orbit coupling, dispersion term, vibrational entropy or narrowing of the gap by vibrations.", "lab_check": {"result": "This kind missed most of the marks that were set before it was compared with measurements. Only its levels passed. The figures are HSE06's, mostly for Si, Ge and GaN, and no gate oxide or silicon nitride was checked.", "levels": "Passed in HSE06 and DD-r²SCAN, and missed in the other two. 55 of 57 were found, and missed by 0.13 eV on average (10% of the gap), and by up to 0.67. DD-r²SCAN's missed by 0.13, HISS's by 0.18 and r²SCAN's by 0.28. Differences within a host missed by 0.14 eV, which is 90% of their mean size, though those over 0.2 eV had the right sign in 93% of pairs. The only three in oxides (Ga₂O₃ and ZnO) were all about 0.4 eV too shallow (34 to 71% of their depth). HSE06's gaps of GaN and AlN are 8% too narrow, and the other hybrids' 5 to 16% too wide. Oxides' gaps may be further off.", "relaxation_energies": "Missed. 20 were too large by 0.17 eV on average (53% of the measured mean), as an offset and not a factor, and the other hybrids' were larger still. In GaN about 0.07 eV of that comes from how the measured ones are defined. Changes within a host were good to 28%, and those over 0.1 eV had the right sign in 96% of pairs. Ten phonon energies were 37% too low, largely as they leave out the ions beyond the cell.", "light": "Missed. All 16 energies were too low, by 0.45 eV on average (17%; DD-r²SCAN's missed by 12% and HISS's by 11%) and by up to 1.3 in ZnO, though changes over 0.2 eV within a host all had the right sign. Ten widths in GaN were within 11% on average, but their order was unreliable.", "cross_sections": "Missed badly. 30 of 44 got a value. The 16 that release under three times their relaxation energy were off by a median factor of 10, and by up to 10⁵. The other 14 were off by a median factor of about 6,000, and by up to 10¹⁰ or more, nearly all too low, as were all 7 at attractive centres.", "barriers": "Missed. The cross-sections' own had a value for only 11, which missed by 0.02 eV on average, or as much as their size. Of the 16 classical barriers on the curves, 8 were under 0.1 eV, and the rest were 0.12 to 2.3 eV. So a high barrier or a small cross-section here doesn't show that the real capture is slow."}, "known_error": "A random sample, of 69 levels of 25 defects, was repeated in HSE06 in a cell about twice as large, at one k-point. In gaps over 2 eV the levels moved by 0.3% of the gap on average, the relaxation energies by 1.5% of their mean and the barriers by 5% of theirs. In narrower gaps those were 1.3%, 7% and 27%, the last mostly in a few cases. Cross-sections typically moved under twofold, but at worst by over 10⁵ (in Ge). By the later, fuller set of those repeats, about one in nine distances between the minima, and one in seven Huang–Rhys factors, moved by 10% or more. Searching 26 crossings in all coordinates changed their barriers by about 20% of their mean, and lowered 5 by over 0.1 eV. In a small cell, VASP's HSE06 repeated 172 sums of the two relaxation energies to 0.3% of their mean in the wider gaps, and to 0.5% in the narrower. In one more it ended in another electronic state, and was 55% higher. A barrier that rests on an extended curve is rough. Searching 61 defects again, with three times the random moves, found a lower state at 7 of their 183 stable charges (4%).", "definitions": "Q is the mass-weighted distance along the straight line from the higher charge's minimum (x = 0) to the lower's (x = 1). A charge's relaxation energy is its energy at the other's structure above its own minimum. Its phonon energy is from the cell's curvature along Q about that minimum, and its Huang–Rhys factor counts the phonons in its relaxation. A barrier on the curves is the least classical energy at which the two states meet, with the carrier at its band's edge. Tunnelling or a crossing off the line can make a real activation energy far lower, and a repulsive centre's field adds to it. Marcus's is (released − λ)²/4λ, for the mean relaxation energy λ, where the two are within twofold. A capture is inverted if it releases more than the final charge's relaxation energy. Light's energies are vertical ones, between the level and that band's edge. They're given where they lie in the gap and both charges keep the carrier on the defect, and don't show that it glows. A width is at half height, for a Gaussian. It takes one vibration along the line for all those in the cell, and so is narrower than they would give wherever soft and stiff ones both take part. A cross-section is for direct capture by many phonons alone, into one final structure, and is the coefficient over √(3kT/m), with the density-of-states mass. It leaves out capture through excited or hydrogen-like states, other vibrations, Auger capture and light, so a real one can be far larger. The carrier is taken to be in its band, though many oxides trap holes by themselves. A host's atom between the sites, with an empty site beside it, has sometimes just swung aside by about 1 Å, with its bonds whole. A small v is a vacancy.", "notes_with_values_in_HSE06_unless_they_name_another_method": ["In this host HSE06 traps a hole with no defect, about 0.11 eV from its band's edge. So a defect binds one only by as much as its level is deeper than that.", "Some of these results are doubtful; see the notes after them."], "band_gap_eV": {"HSE06": 5.72, "DD-r²SCAN": 6.58, "HISS": 6.58, "r²SCAN": 4.59}, "level_above_valence_band_eV": {"HSE06": 2.88, "DD-r²SCAN": 3.39, "HISS": 3.52, "r²SCAN": 2.15}, "distance_between_the_minima_u½Å": {"HSE06": 1.97, "DD-r²SCAN": 1.99, "HISS": 1.97, "r²SCAN": 1.97}, "longest_move_of_an_atom_Å": {"HSE06": 0.11, "DD-r²SCAN": 0.12, "HISS": 0.13, "r²SCAN": 0.11}, "part_of_each_relaxation_energy_from_ions_beyond_the_cell_eV": 0.28, "states": [{"charge": 2, "net_spin_μB": 1, "structure_in_HSE06": "One C lies 0.88 Å from a 3-fold site of O, with 1 O at 1.40 Å, 1 Nb at 2.02 Å and 1 Hf at 2.30 Å. One Nb lies on a 7-fold site of Hf, with 6 O at 1.99 to 2.19 Å and 1 C at 2.02 Å. Those two atoms are 2.02 Å apart.", "relaxation_energy_eV": {"HSE06": 1.1, "DD-r²SCAN": 1.14, "HISS": 1.2, "r²SCAN": 1.02}, "phonon_energy_meV": {"HSE06": 42, "DD-r²SCAN": 43, "HISS": 44, "r²SCAN": 40}, "Huang_Rhys_factor": {"HSE06": 23.0, "DD-r²SCAN": 24.0, "HISS": 24.0, "r²SCAN": 22.0}}, {"charge": 1, "net_spin_μB": 0, "structure_in_HSE06": "One C lies 0.78 Å from a 3-fold site of O, with 1 O at 1.49 Å, 1 Nb at 1.90 Å and 1 Hf at 2.28 Å. One Nb lies on a 7-fold site of Hf, with 1 C at 1.90 Å and 6 O at 2.05 to 2.17 Å. Those two atoms are 1.90 Å apart.", "relaxation_energy_eV": {"HSE06": 1.09, "DD-r²SCAN": 1.14, "HISS": 1.2, "r²SCAN": 1.01}, "phonon_energy_meV": {"HSE06": 42, "DD-r²SCAN": 43, "HISS": 45, "r²SCAN": 40}, "Huang_Rhys_factor": {"HSE06": 22.0, "DD-r²SCAN": 23.0, "HISS": 24.0, "r²SCAN": 22.0}}], "electron_capture": {"reaction": "C_O–Nb_Hf(+2) + e⁻ → C_O–Nb_Hf(+1)", "centre": "attractive", "energy_released_eV": {"HSE06": 2.84, "DD-r²SCAN": 3.19, "HISS": 3.06, "r²SCAN": 2.43}, "Marcus's_barrier_eV": {"HSE06": 0.7, "DD-r²SCAN": 0.92, "HISS": 0.72, "r²SCAN": 0.49}, "emitted_light_eV": {"HSE06": 1.76, "DD-r²SCAN": 2.05, "HISS": 1.86, "r²SCAN": 1.42}, "its_width_at_0_K_eV": {"HSE06": 0.56, "DD-r²SCAN": 0.57, "HISS": 0.59, "r²SCAN": 0.53}, "absorbed_light_that_frees_the_carrier_eV": {"HSE06": 3.94, "DD-r²SCAN": 4.33, "HISS": 4.25, "r²SCAN": 3.46}, "doubts_on_the_cross_section": "An attractive centre often captures much faster through its hydrogen-like states.", "direct_multiphonon_cross_section_at_300_K_cm²": {"HSE06": 1.4e-21, "DD-r²SCAN": 2.2e-23, "HISS": 1.1e-21, "r²SCAN": 8.6e-20}, "its_range_among_the_hybrids_in_decades": 1.8, "in_HSE06": {"coupling_eV_per_u½Å": 0.0056, "coupling_taken_at": "C_O–Nb_Hf(+1)", "Sommerfeld_factor_at_300_K": 21.0, "coefficient_at_300_K_cm³_per_s": 1.3e-14, "cross_section_cm²": {"150 K": 3.4e-22, "450 K": 9.8e-21}, "its_activation_energy_near_300_K_eV": 0.1}}, "hole_capture": {"reaction": "C_O–Nb_Hf(+1) + h⁺ → C_O–Nb_Hf(+2)", "centre": "repulsive", "energy_released_eV": {"HSE06": 2.88, "DD-r²SCAN": 3.39, "HISS": 3.52, "r²SCAN": 2.15}, "Marcus's_barrier_eV": {"HSE06": 0.73, "DD-r²SCAN": 1.1, "HISS": 1.12, "r²SCAN": 0.32}, "emitted_light_eV": {"HSE06": 1.78, "DD-r²SCAN": 2.25, "HISS": 2.32, "r²SCAN": 1.13}, "its_width_at_0_K_eV": {"HSE06": 0.56, "DD-r²SCAN": 0.58, "HISS": 0.6, "r²SCAN": 0.54}, "absorbed_light_that_frees_the_carrier_eV": {"HSE06": 3.96, "DD-r²SCAN": 4.53, "HISS": 4.72, "r²SCAN": 3.16}, "direct_multiphonon_cross_section_at_300_K_cm²": {"HSE06": "under 1e-24", "DD-r²SCAN": "under 1e-24", "HISS": "under 1e-24", "r²SCAN": 1.7e-21}, "in_HSE06": {"coupling_eV_per_u½Å": 0.0097, "coupling_taken_at": "C_O–Nb_Hf(+2)", "Sommerfeld_factor_at_300_K": 0.0014}}, "agreement_between_methods": {"the_level_lies": {"in the gap's upper half": "HSE06, DD-r²SCAN and HISS", "in the gap's lower half": "r²SCAN"}, "the_lower_barrier_on_the_curves_is": {"neither, within 0.05 eV or both too high": "HSE06", "the electron's": "DD-r²SCAN and HISS", "the hole's": "r²SCAN"}, "the_electron's_capture_is": {"inverted": "HSE06, DD-r²SCAN, HISS and r²SCAN"}, "the_hole's_capture_is": {"inverted": "HSE06, DD-r²SCAN, HISS and r²SCAN"}, "range_of_λ_among_the_hybrids_as_percent_of_its_mean": 9}, "atoms_in_HSE06": {"orbital_that_takes_the_carrier": "By Löwdin's projections at x = 0.5 and one k-point, which can make like atoms differ, it has 43% on C1 (mostly p), 25% on Nb1 (mostly d), 6% on O1 (mostly p) and 5% on O3 (mostly p), and 1% on the half of the atoms that is furthest from the defect.", "bonds_and_near_distances_that_change_most_Å_from_+2_to_+1": ["Hf2–C1 3.039 → 2.914", "O3–Nb1 1.991 → 2.109", "C1–Nb1 2.021 → 1.905", "O1–C1 1.395 → 1.489", "O4–Nb1 2.082 → 2.173", "Hf3–O3 2.117 → 2.036"], "columns": "atom | place at x = 0, in Å from the defect's middle | move to x = 1, in Å | moments at x = 0 and 1, in μB | Bader charges likewise", "nearest_atoms": ["C1 | 0.62 0.79 0.10 | -0.05 0.00 -0.10 | 0.51 0.00 | -0.28 -0.65", "Nb1 | -0.62 -0.79 -0.10 | 0.01 0.09 -0.01 | 0.12 0.00 | 2.64 2.46", "O1 | 0.49 0.35 1.41 | -0.01 -0.03 0.00 | 0.10 0.00 | -1.27 -1.22", "O3 | 1.10 -1.75 0.22 | 0.03 -0.09 0.07 | 0.06 0.00 | -1.30 -1.33", "O5 | -2.01 0.41 0.92 | -0.07 0.01 0.03 | 0.02 0.00 | -1.37 -1.39", "O6 | -1.46 0.36 -1.67 | -0.07 0.01 -0.04 | 0.02 0.00 | -1.38 -1.39", "Hf1 | 2.51 2.00 -0.43 | -0.04 -0.02 0.00 | 0.03 0.00 | 2.71 2.69", "O7 | 3.12 0.47 0.91 | 0.00 -0.01 0.00 | 0.01 0.00 | -1.39 -1.39", "Hf2 | -0.09 1.59 -2.75 | -0.01 -0.01 0.02 | 0.01 0.00 | 2.76 2.76", "Hf3 | 2.39 -3.25 -0.53 | -0.01 0.01 0.02 | 0.01 0.00 | 2.78 2.77"]}, "curves_in_HSE06": {"columns": "x | Q in u½Å | the cell's energy in eV above its own minimum, of C_O–Nb_Hf(+2) | of C_O–Nb_Hf(+1). Brackets mark a point that the curve leaves out, as one charge's electrons are changing their state there or before it, and a dash one that wasn't obtained.", "points": ["-1.79 | -3.51 | 2.600 | (5.565)", "-1.31 | -2.58 | 1.400 | 4.037", "-0.86 | -1.69 | 0.600 | 2.689", "-0.41 | -0.82 | 0.140 | 1.588", "0.00 | 0.00 | 0.000 | 0.804", "0.25 | 0.49 | 0.051 | 0.455", "0.50 | 0.98 | 0.204 | 0.203", "0.75 | 1.47 | 0.458 | 0.051", "1.00 | 1.97 | 0.814 | 0.000", "1.41 | 2.78 | 1.625 | 0.142", "1.85 | 3.64 | 2.772 | 0.603", "2.29 | 4.51 | 4.217 | 1.403", "2.75 | 5.42 | (5.597) | 2.603"]}, "host_crystal": {"primitive_cell_Å": ["5.1136 0.0000 -0.0068", "0.0000 5.1816 0.0000", "-0.8647 0.0000 5.2237"], "supercell_matrix": [[-1, 2, -1], [1, 2, 1], [2, -1, -1]], "nearest_image_Å": 12.4, "means_over_directions_in_r²SCAN": {"optical_permittivity": 4.55, "static_permittivity": 17.6, "mean_longitudinal_optical_phonon_meV": 83}, "masses_of_one_band_and_valley_in_HSE06": {"electron": {"density_of_states": 1.6, "harmonic_mean": 1.3}, "hole": {"density_of_states": 3.1, "harmonic_mean": 2.7}}}, "notes_on_the_results": {"notes_with_values_in_HSE06_unless_they_name_another_method": ["This C_O–Nb_Hf(+1) lies 0.12 eV above the lowest that was found at that charge, which lies on site 1 of O's 2 kinds (4 Hf at a mean 2.20 Å in the crystal). The level between the two charges' lowest states, which needs a change of site, is at 2.75 eV from the valence band's edge.", "C_O–Nb_Hf(+1) is never the lowest charge (a negative U), by at least 0.09 eV: +2 and -1 are equal at 2.67 eV from the valence band's edge, though their lowest states and its own aren't all on one kind of site.", "At the other charge's structure C_O–Nb_Hf(+1) has a lower electronic state than the one whose values are given: by 0.07 eV in HISS (net spin 0 μB)."]}, "run_times": ["HSE06 relaxation and search for lower electronic states in our DFT code, 4 runs (144 atoms): 32 to 46 s each on one H100.", "HSE06 in our DFT code: both charges' relaxations, the points of both curves, and the searches for lower electronic states (144 atoms): 302 s on one H100.", "HSE06 relaxation of the perfect supercell, and band edges in the primitive cell, in our DFT code (144 atoms): 19 s on one H200.", "HSE06 electron–phonon couplings with the band edges in our DFT code (144 atoms): 174 s on one H100.", "DD-r²SCAN in our DFT code: both charges' relaxations, the points of both curves, and the searches for lower electronic states (144 atoms): 355 s on one H100.", "DD-r²SCAN relaxation of the perfect supercell, and band edges in the primitive cell, in our DFT code (144 atoms): 17 s on one H200.", "HISS in our DFT code: both charges' relaxations, the points of both curves, and the searches for lower electronic states (144 atoms): 364 s on one H100.", "HISS relaxation of the perfect supercell, and band edges in the primitive cell, in our DFT code (144 atoms): 49 s on one H200.", "r²SCAN in our DFT code: both charges' relaxations, the points of both curves, and the searches for lower electronic states (144 atoms): 1,409 s on 32 vCPUs (Intel Xeon 6975P-C).", "r²SCAN relaxation of the perfect supercell, and band edges in the primitive cell, in our DFT code (144 atoms): 20 s on 32 vCPUs (AMD EPYC)."]}